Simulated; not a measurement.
{"formula": "Bi2O3", "space_group": "P31c", "property": "Seebeck coefficient against doping and temperature", "of": {"carriers": "holes"}, "method": {"name": "Boltzmann equation at a constant relaxation time, on HSE06's bands with spin–orbit coupling, as our own script fitted them to its levels and r²SCAN's", "program": "The DFT code and BoltzTraP2 26.3.1"}, "notes": ["BoltzTraP2 interpolated the bands from 80 k-points that symmetry leaves distinct, and misses further points near the edges by about 2 meV.", "Each mass is that of one parabolic band with as many holes and the same conductivity or Seebeck coefficient.", "The values without an axis are for grains of all orientations side by side.", "While one sign of carrier conducts, the coefficient depends on how the relaxation time changes with energy, and not on its length. The second set of values has scattering in proportion to the density of states, which in doped crystals missed measurements by more, nearly always falling short, and sometimes had the wrong sign.", "The highest power factor is sought among the dopings of 10¹⁷ to 10²¹ per cm³ that give the coefficient the carriers' own sign, and leave the Fermi level within 0.5 eV of the gap.", "Doping only moves the Fermi level in the static crystal's bands, which is crude at 10²¹ per cm³. Phonon drag and polarons are left out, and whether the crystal can be so doped or so heated isn't calculated.", "The remaining notes are on the crystal's structure and ground state.", "With spin–orbit coupling a gap in r²SCAN is usually too narrow, so it needn't be nearer the real one than the gap without."], "caution": "Some of these results are doubtful; see the notes after them.", "values": {"net_doping_per_cm3": [1e+18, 1e+19, 1e+20, 1e+21], "seebeck_coefficient_microvolt_per_K": {"300 K": [634, 436, 247, 84], "600 K": [722, 524, 328, 142], "900 K": [763, 565, 367, 173]}, "seebeck_coefficient_with_scattering_by_density_of_states_microvolt_per_K": {"300 K": [542, 346, 166, 71], "600 K": [667, 469, 277, 114], "900 K": [723, 525, 329, 144]}, "seebeck_coefficient_by_axis_microvolt_per_K": {"a": {"300 K": [634, 437, 246, 76], "600 K": [732, 534, 338, 162], "900 K": [783, 585, 388, 198]}, "c": {"300 K": [634, 436, 247, 85], "600 K": [720, 522, 325, 137], "900 K": [758, 560, 362, 166]}}, "conductivity_over_relaxation_time_1e18_per_ohm_m_s": {"300 K": [0.016, 0.16, 1.5, 11], "600 K": [0.012, 0.12, 1.2, 10], "900 K": [0.01, 0.1, 0.99, 9.0]}, "conductivity_over_relaxation_time_by_axis_1e18_per_ohm_m_s": {"a": {"300 K": [0.0044, 0.044, 0.42, 2.9], "600 K": [0.0033, 0.033, 0.33, 2.9], "900 K": [0.003, 0.03, 0.3, 2.9]}, "c": {"300 K": [0.039, 0.39, 3.7, 28], "600 K": [0.029, 0.29, 2.8, 25], "900 K": [0.024, 0.24, 2.4, 21]}}, "fermi_level_below_the_valence_band_top_eV": {"300 K": [-0.12, -0.06, 0.0, 0.1], "600 K": [-0.31, -0.19, -0.07, 0.08], "900 K": [-0.52, -0.34, -0.16, 0.04]}, "conductivity_mass_in_electron_masses": {"300 K": [1.8, 1.8, 1.9, 2.5], "600 K": [2.4, 2.4, 2.4, 2.8], "900 K": [2.8, 2.8, 2.8, 3.1]}, "seebeck_mass_in_electron_masses": {"300 K": [3.0, 3.0, 3.1, 2.9], "600 K": [2.9, 2.9, 2.9, 2.8], "900 K": [2.7, 2.7, 2.7, 2.5]}, "highest_power_factor_over_relaxation_time_1e10_W_per_m_K2_s": {"300 K": 11, "600 K": 21, "900 K": 27}, "doping_at_that_power_factor_per_cm3": {"300 K": 3e+20, "600 K": 7e+20, "900 K": 9e+20}, "seebeck_coefficient_at_that_power_factor_microvolt_per_K": {"300 K": 162, "600 K": 171, "900 K": 179}, "gap_of_these_bands_eV": 2.51}, "structure": {"cell": {"a": 7.803, "c": 6.087}, "sites": [["Bi", "2b", "1/3", "2/3", 0], ["Bi", "6c", 0.1435, 0.3413, 0.4979], ["O", "6c", 0.0807, 0.4922, 0.8005], ["O", "6c", 0.116, 0.867, 0.1173]], "relaxed_in": "r²SCAN", "starting_structure": "a calculated one from the Materials Project"}, "ground_state": {"method": "r²SCAN", "program": "dft", "energy_above_hull_meV_per_atom": 35, "magnetic_order": "none"}, "notes_on_the_results": {"notes": ["The bands are r²SCAN's, corrected by a fit to HSE06's own levels at 34 k-points. Near the edges the fit misses a point that is left out of it by about 4 meV, on average.", "The bands have a gap of 2.51 eV, against a gap of 1.99 eV in r²SCAN with spin–orbit coupling.", "Within 0.3 eV of their top, the valence bands have maxima at Γ (one valley), at a point near k = (0.33, 0.33, 0.1) (2 valleys, 0.05 eV lower), at a point near k = (0.33, 0.33, 0.12) (2 valleys, in one spin–orbit branch, 0.14 eV lower) and at a point near k = (0.33, 0.33, 0.08) (2 valleys, in one spin–orbit branch, 0.17 eV lower). Here k is in the reciprocal axes of the conventional cell. Valleys with a barrier of under 15 meV between them count as one. Where the coupling parts the spins, a valley that is named for a point may lie beside it.", "The remaining notes are on the crystal's structure and ground state.", "The crystal lies 35 meV per atom above another structure of this formula, a measured one (COD 1526458) in space group P2_1/c.", "Without spin–orbit coupling, a wide gap in r²SCAN of an oxide of Bi is typically within about 10% of the measured edge of absorption."], "on_the_method": {"known_error": "In our only tests with gaps over 1 eV in r²SCAN, on three oxides and TiCoSb, whose gaps reach 2.2 eV, it fell short of all 14 measured coefficients, typically by a third."}}, "run_times": {"this_property": ["r²SCAN+SOC single point with band energies, 5 runs (20 atoms, 36 k-points): from 20 s (bands at 4 k-points) to 96 s (bands at 65 k-points) on 16 vCPUs (AMD EPYC), summing to 3.7 min.", "Gaussian-process model of a hybrid's correction to the bands, 3 runs: 1 to 2 s each on 4 vCPUs (AMD EPYC), summing to 4 s.", "HSE06+SOC single point with band energies, 3 runs (20 atoms, 12 k-points, light settings): from 3.0 min (bands at 9 k-points) to 4.2 min (bands at 12 k-points) on 32 vCPUs (AMD EPYC), summing to 10 min.", "BoltzTraP2, band interpolation and Boltzmann transport (20 atoms, 24 bands, 80 irreducible k-points): 6 s on 4 vCPUs (AMD EPYC).", "BoltzTraP2, band interpolation and search for valleys (20 atoms, 24 bands, 80 irreducible k-points): 3 s on 4 vCPUs (AMD EPYC).", "Together these used 6.6 vCPU-hours."]}}